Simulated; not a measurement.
{"step": "Pt(MeCp)* + O* → Pt(cyclo[C(CH2)CHCHCHCH])* + OH*", "abbreviations": {"MeCp": "methylcyclopentadienyl, C6H7"}, "face": "Pt(111)", "about": "Part of a network of reactions for the thermal atomic layer deposition of Pt on itself. The slab was cut from the crystal at rev-vdW-DF2's lattice (a = 3.954 Å), and is 6.8 Å thick, with its lowest 50% of atoms held. In rev-vdW-DF2's tests of this slab with Cl, CO and an adatom, a finer k-mesh than the energies' moved an energy of adsorption by up to 0.02 eV (1.5%), a wider cell (where the site was the same) by 0.03 eV (1.7%), and more held layers by 0.04 eV (2.7%), where the percentages are of those energies' mean size.", "method": "Plane-wave PAW DFT in our DFT code. rev-vdW-DF2 made the structures and vibrations, from starts that learned potentials proposed, and r²SCAN+rVV10, optB88-vdW and RPBE are single points on those structures. optB88-vdW is close kin to rev-vdW-DF2, so their agreement shows little, and RPBE has no dispersion, so it binds large fragments too weakly. A star marks what is adsorbed. Each fragment is alone in its cell on a clean face, where a film that grows is crowded and rough. Energies are electronic, with no zero-point energy unless they say so. The slab is Pt76, with its lowest 38 atoms held, in a cell of 1.29 nm² by 25 Å, with a dipole correction. Its k-mesh is 2×2 shifted for structures and 3×3 shifted for energies, which are extrapolated from a Gaussian smearing of 0.2 eV. Each energy had a search for lower electronic states. rev-vdW-DF2's also tested for a magnet, and the other methods have spin only where it found one. Wavenumbers are with the slab held still, so by the reduced mass the stretch of a bond to one of its atoms is too low, by up to about half where that atom is much the lighter. Reactants and products are each at their lowest found, and apart, from runs that aren't among those timed here. Atoms count as bonded within 1.22 times the sum of their covalent radii plus 0.1 Å, and hollows of different stacking aren't told apart.", "search": "The learned potential PET-MAD began 18 scans and 40 guesses with the bonds half made, and refined the lowest, which it also tried at 24 other places. Another learned potential climbed from 32 copies of the lowest tops. DFT tried 3 of the lowest paths, and a lower one may exist. Moves between sites and conformers are taken to be faster than the step. One calculator jumped between all these structures, which is the likely cause of any warning on its trajectory's energy.", "known_errors": ["Against 15 barriers of small molecules on Ru, Rh, Ir and NiAl, derived from measurements (three are those of functionals that match molecular beams, one of them RPBE), the mean absolute error was 0.41 eV (46% of the mean size) in rev-vdW-DF2, 0.50 (55%) in r²SCAN+rVV10, 0.35 (39%) in optB88-vdW and 0.16 (18%) in RPBE. On average rev-vdW-DF2 put the 7 from the gas 0.56 eV (77%) too low, the 5 splittings on the surface 0.29 eV (31%) too low and the 3 recombinations 0.28 eV (22%) too high. In rev-vdW-DF2, 29 differences between them of over 0.2 eV (0.87 on average) were 58% off, and 86% had the right sign. So rev-vdW-DF2 missed our pass mark (0.2 eV and 25%, with differences under 50% off and 85% right in sign). RPBE met it. Trends between faces are barely tested. No measured case had a halogen, a precursor or a large ligand, or was on Mo or a silicide.", "In all 26 whole reactions that were checked against tabulated enthalpies (of metal halides, carbonyls and RuO₄), all four methods put the way from the gaseous precursor to the film too far uphill, by a mean 1.6 to 1.9 eV a molecule (47% to 57% of the mean size). Their spread doesn't show this error, and how it's shared among the steps is unknown.", "A random 162 steps were searched again on PET-MAD alone, about three times as hard and from another seed. In rev-vdW-DF2 its top was over 0.1 eV lower (about 14% of a typical barrier) in 24, and that much higher in 11. Only 10 of the lower ones were converged saddles that lead to the products, and those were at most 0.5 eV lower.", "As a test of the program alone, VASP made r²SCAN+rVV10 single points on the same structures for 1099 steps of smaller fragments without spin. Its barriers differed from our DFT code's by a mean 0.004 eV (0.6% of their mean size), and by at most 0.03."], "outcome": "The top is a saddle that was converged on DFT's forces, with a negative curvature along its mode. DFT relaxations from its two sides gave the structures before and after it. Those could stop at 0.05 eV/Å, so either may be a shelf and no true minimum.", "top_above_the_reactants_eV": {"rev-vdW-DF2": 1.02, "r²SCAN+rVV10": 1.05, "optB88-vdW": 1.06, "RPBE": 1.19, "range": "0.17 eV, 16% of their mean size (0.04 eV without RPBE)"}, "reaction_energy_eV": {"rev-vdW-DF2": -0.03, "r²SCAN+rVV10": -0.2, "optB88-vdW": 0.05, "RPBE": 0.73, "range": "0.93 eV, 368% of their mean size (0.25 eV without RPBE)", "signs": "differ"}, "rates": {"about": "By transition-state theory, at kT/h over the highest in free energy of the top and the two sides, with no tunnelling, diffusion or count of equivalent paths. Where two fragments meet, a constant is per site, and is to be multiplied by both coverages. The adsorbate's atoms vibrate harmonically on a rigid slab, with imaginary modes and those under 50 cm⁻¹ raised to that, which understates the entropy of what is loosely bound.", "°C": [200, 300, 400], "forward": {"rev-vdW-DF2_zero_point_change_to_the_top_eV": -0.14, "rev-vdW-DF2_prefactor_over_the_top_at_300_°C_per_s": "1.9e+12", "log10_rate_constant_per_s": {"rev-vdW-DF2": [2.9, 4.6, 5.7], "r²SCAN+rVV10": [2.6, 4.3, 5.5], "optB88-vdW": [2.5, 4.2, 5.5], "RPBE": [1.1, 3.0, 4.4], "range": [1.8, 1.6, 1.3], "range_without_RPBE": [0.4, 0.4, 0.2]}}, "backward": {"rev-vdW-DF2_zero_point_change_to_the_top_eV": -0.1, "rev-vdW-DF2_prefactor_over_the_top_at_300_°C_per_s": "3.3e+13", "log10_rate_constant_per_s": {"rev-vdW-DF2": [3.3, 5.1, 6.4], "r²SCAN+rVV10": [1.3, 3.5, 5.0], "optB88-vdW": [3.9, 5.6, 6.8], "RPBE": [9.7, 10.4, 10.9], "range": [8.4, 6.9, 5.9], "range_without_RPBE": [2.6, 2.1, 1.8]}}}, "in_rev-vdW-DF2": {"apart": {"Pt(MeCp)*": "Pt to 3 Pt", "O*": "O to 3 Pt", "Pt(cyclo[C(CH2)CHCHCHCH])*": "Pt to 3 Pt; C to 1 Pt (×4)", "OH*": "O to 2 Pt"}, "along_the_path": {"before": {"eV_against_the_top_on_the_structures_mesh": -0.85, "parting_C2–H3_Å": 1.1, "forming_H3–O15_Å": 2.62, "bonded": "Pt to 3 Pt; O to 3 Pt"}, "top": {"eV_against_the_top_on_the_structures_mesh": 0.0, "parting_C2–H3_Å": 1.49, "forming_H3–O15_Å": 1.13, "bonded": "Pt to 3 Pt; O to 3 Pt"}, "after": {"eV_against_the_top_on_the_structures_mesh": -0.06, "parting_C2–H3_Å": 1.93, "forming_H3–O15_Å": 1.0, "bonded": "Pt to 3 Pt; O to 3 Pt"}}, "at_the_top": {"bonds_to_the_slab_Å": {"Pt1–Pt(s)": [2.56, 2.59, 2.69], "O15–Pt(s)": [2.1, 2.15, 2.17]}, "own_bonds_Å": {"Pt1–C6": 2.44, "C2–C6": 1.4, "Pt1–C7": 2.27, "C6–C7": 1.45, "Pt1–C9": 2.2, "C7–C9": 1.43, "Pt1–C11": 2.2, "C9–C11": 1.45, "Pt1–C13": 2.26, "C6–C13": 1.46, "C11–C13": 1.42}, "bader_charge_e": -0.16, "bader_charges_e": {"Pt1": 0.22, "C2": -0.14, "C6": -0.01, "C7": -0.07, "C9": -0.06, "C11": -0.06, "C13": -0.07, "O15": -0.88}, "work_function_eV": {"clean": 5.95, "with_it": 4.56}, "d_band_centre_of_the_bonded_atoms_when_clean_eV": -2.18, "largest_move_of_a_slab_atom_Å": 0.2, "wavenumbers_cm-1": "781i 48 52 66 91 105 135 251 274 288 315 338 343 388 530 554 605 616 657 786 811 816 864 889 904 950 1015 1024 1032 1051 1132 1164 1221 1285 1296 1346 1388 1414 1540 3029 3120 3135 3138 3149 3157", "structure_Å": "Pt1 0.00 0.00 2.03; C2 -0.59 2.87 3.82; H3 -0.57 3.04 2.34; H4 0.20 3.60 4.05; H5 -1.61 3.19 4.03; C6 -0.27 1.51 3.92; C7 1.05 0.91 3.83; H8 1.98 1.47 3.73; C9 0.94 -0.51 3.95; H10 1.76 -1.21 4.00; C11 -0.47 -0.84 4.01; H12 -0.89 -1.83 4.09; C13 -1.20 0.38 3.90; H14 -2.29 0.47 3.88; O15 -0.54 3.09 1.21; Pt(s) 1.48 0.41 -0.01; Pt(s) -0.90 -1.37 0.03; Pt(s) -1.22 1.38 0.07; Pt(s) -1.59 4.45 0.00; Pt(s) 1.23 3.24 0.02"}}, "doubts": ["Some of these results are doubtful; see the notes after them."], "notes_on_the_results": {"doubts": ["Pt(cyclo[C(CH2)CHCHCHCH])* has a ring that lies on the slab, and holds its Pt by only one carbon, so it's well on the way to splitting."]}, "run_times": ["a search for a fragment's poses with the learned potential PET-MAD (90 atoms): 881 s on 16 vCPUs (Intel Xeon).", "a search for a step's saddles with the learned potential PET-MAD (91 atoms): 1,660 s on 16 vCPUs (Intel Xeon).", "rev-vdW-DF2 search for a saddle and its ends in our DFT code, with the learned potential PET-MAD choosing the steps (91 atoms): 1,078 s on 16 vCPUs (AMD EPYC).", "rev-vdW-DF2 relaxation of a slab in our DFT code (76 atoms): 85 s on 16 vCPUs (Intel Xeon).", "rev-vdW-DF2 single point on a slab in our DFT code, with a search for lower electronic states, 3 runs (76 to 91 atoms): 26 to 531 s each on 16 vCPUs (AMD EPYC).", "r²SCAN+rVV10 single point on a slab in our DFT code, with a search for lower electronic states, 2 runs (76 to 91 atoms): 201 to 517 s each on 16 vCPUs (AMD EPYC, Intel Xeon).", "optB88-vdW single point on a slab in our DFT code, with a search for lower electronic states, 2 runs (76 to 91 atoms): 87 to 106 s each on 16 vCPUs (AMD EPYC).", "RPBE single point on a slab in our DFT code, with a search for lower electronic states, 2 runs (76 to 91 atoms): 77 to 88 s each on 16 vCPUs (AMD EPYC, Intel Xeon).", "searches for saddles and their ends with a learned potential, and not DFT (91 atoms): 16 s on one shared H100.", "rev-vdW-DF2 force constants of an adsorbate by finite differences in our DFT code, 3 runs (91 atoms): 591 to 800 s each on 16 vCPUs (AMD EPYC, Intel Xeon)."]}